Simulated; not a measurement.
{"formula": "Ca6Bi2NS", "space_group": "Fm-3m", "property": "optical response and colour of a metal", "method": {"name": "r²SCAN+rVV10", "program": "dft", "known_error": "In our tests on 21 metals, its reflectance near 633 nm missed the measured one by 4 percentage points in the median, but by 19 to 28 in copper, TiN and AuAl₂, and in an earlier test by 38 in VN."}, "notes": ["The spectrum is that of independent particles, without local fields or spin–orbit coupling. The free electrons' damping isn't calculated, but taken as 0.1 eV. The transitions between bands are smeared by 0.1 eV, and their lifetimes, which would smooth peaks and dips, are left out.", "A reflectance is a flat surface's at normal incidence, and the colour is that of its mirror reflection in daylight. They and ε are means over polarisations. The film is free-standing and has that mean ε, and the sunlight is AM1.5G. The sphere is far smaller than the wavelength, and a value for a range is a mean over photon energy.", "The lowest plasmon is taken as the first energy at which ε₁ rises through zero with an ε₂ under 2, or under 5 if that zero is sharp. The strongest peak of energy loss can lie far higher. Over 8 eV ε₁ often grazes zero, so the plasmon can be many eV wide, and another zero could have counted. Its energy hasn't been tested against measurement."], "structure": {"cell": {"a": 10.156}, "sites": [["Ca", "24e", 0.2344, 0, 0], ["Bi", "8c", 0.25, 0.25, 0.25], ["N", "4a", 0, 0, 0], ["S", "4b", 0.5, 0.5, 0.5]], "relaxed_in": "r²SCAN+rVV10", "starting_structure": "a calculated one from the Alexandria database"}, "values": {"unscreened_plasma_energy_of_free_electrons_eV": 2.71, "lowest_plasmon_eV": 9.3, "interband_onset_eV": null, "reflectance_percent": {"450 nm": 38, "550 nm": 28, "633 nm": 21, "650 nm": 20}, "permittivity_at_633_nm": {"ε1": 7.4, "ε2": 0.64}, "interband_ε2": {"0.5 eV": 9.3, "0.75 eV": 6.1, "1 eV": 5.7, "1.25 eV": 3.4, "1.5 eV": 1.4, "2 eV": 0.69, "3 eV": 13, "5 eV": 5.3}, "colour_CIELAB": {"L*": 60, "a*": -2, "b*": -14, "C*": 14}, "sunlight_absorbed_by_an_opaque_piece_percent": 68, "daylight_through_a_10_nm_film_percent": 68, "absorption_of_a_small_sphere_in_water_um2_per_um3": {"400 to 700 nm": 5.4, "700 to 1350 nm": 13}, "mean_interband_ε2_from_800_to_2500_nm": 4.8}, "ground_state": {"method": "r²SCAN+rVV10", "program": "dft", "energy_above_hull_meV_per_atom": 88, "magnetic_order": "none"}, "notes_on_the_results": {"notes": ["The mean ε₁ first rises through zero at 1.20 eV, but with an ε₂ of 3.5 that is too damped to count as a plasmon. With such a loss a zero counts only if its width is under a fifth of its energy, and this one's width is 0.40 eV. The lowest zero that is sharp, or has little loss, is the plasmon at 9.30 eV.", "Up to 8 eV, the mean ε₂ of the transitions between bands has local peaks of 14 at 3.0 eV, 19 at 4.3 eV and 4.6 at 6.7 eV. It is already over 1 at 0.3 eV, the lowest energy that is looked at, so no onset is given. But it falls under 1 higher up. Counting only energies below 5 eV, it stays there longest from 1.55 eV, and that stretch ends at 2.08 eV. A clear window, in which it stays under 1 just above the plasmon, is looked for only where the plasmon lies under 5 eV.", "Between 0.5 and 5 eV, a small sphere of it in water absorbs with its most prominent peak at 1.12 eV, where its cross-section for each volume is 26 μm² per μm³ and ε is −1.8 + 3.9i. By 5 eV that cross-section has risen further, to 100. The sphere's plasmon needs ε₁ near −3.5 and a small ε₂."]}, "run_times": {"this_property": ["r²SCAN+rVV10 single point with independent-particle optics (10 atoms, 6×6×6 k-mesh, 159 bands, k·p interpolation between the k-points): 63 s on 4 vCPUs (AMD EPYC)."]}}